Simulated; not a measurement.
{"formula": "PtTe5", "space_group": "Cmmm", "property": "orbital make-up of the electronic states", "method": {"name": "r²SCAN+rVV10, with Löwdin's projections of the states", "program": "our DFT code", "known_error": "In our tests on 61 crystals, our DFT code and VASP agreed within 0.05 eV on a centre and 1 point on a share nine times in ten, but another choice of orbitals often changes a share by 10 to 60% of itself, and typically moves a centre by 0.1 eV, or by 0.3 for an early metal's d and 0.7 for a metal's p."}, "notes": ["Our DFT code projects the states on free atoms' orbitals, made orthogonal by Löwdin's method, and our own script averages over energy, so counts and shares are approximate.", "A shell's centre is the mean energy of the middle 80% of its filled states, over all its element's atoms, and its marks are the means around their 10% and 90% points. Its count includes its share of the bonds, so a formally empty shell has one too.", "Energies are from the Fermi level, and states are counted down to −12 eV, or −17 for Te 5s and Te 5p. A shell may have gaps between its marks, so its centre is a mean and needn't be a level. Weight in a distant band can pull a mark far out, and the centre too.", "Densities of states are of both spins, and are converged to about 5%, except beside narrow peaks and in dips. Those at the Fermi level are averaged over about 0.1 eV, so beside a steep edge they take in its tail.", "The rest of the states lies in shells that aren't named, such as most elements' outer s, or in no orbital, as between the atoms. Most metals' empty p shells aren't projected on, so their neighbours' counts and shares take in part of that weight.", "These states are calculated without spin–orbit coupling, which would split Pt 5d and Te 5p."], "caution": "The crystal's structure or ground state is in some doubt; see the notes after the results.", "structure": {"cell": {"a": 4.025, "b": 14.781, "c": 6.042}, "sites": [["Pt", "2a", 0, 0, 0], ["Te", "2d", 0, 0, 0.5], ["Te", "4i", 0, 0.3802, 0], ["Te", "4j", 0, 0.35, 0.5]], "relaxed_in": "r²SCAN+rVV10", "starting_structure": "a calculated one from the Alexandria database"}, "values": {"filled_shells": {"Pt 5d": {"electrons_per_atom": 8.9, "centre_eV": -3.64, "lower_mark_eV": -5.3, "upper_mark_eV": -2.0}, "Te 5s": {"electrons_per_atom": 1.9, "centre_eV": -11.64, "lower_mark_eV": -13.6, "upper_mark_eV": -6.5}, "Te 5p": {"electrons_per_atom": 4.0, "centre_eV": -3.51, "lower_mark_eV": -6.8, "upper_mark_eV": -1.0}}, "states_at_the_fermi_level_per_eV_per_atom": 0.24, "mean_states_per_eV_per_atom_in_ranges_from_the_fermi_level": {"−1.5 to 0 eV": 0.51, "−0.3 to 0 eV": 0.31, "0 to 0.3 eV": 0.26, "0 to 1.5 eV": 0.51}, "shares_at_the_fermi_level_percent": {"Te 5p": 75, "Pt 5d": 14, "Te 5s": 5, "the rest": 6}, "states_at_the_fermi_level_per_eV_per_atom_of_its_element": {"Pt 5d": 0.21, "Te 5s": 0.014, "Te 5p": 0.22}}, "ground_state": {"method": "r²SCAN+rVV10", "program": "our DFT code", "energy_above_hull_meV_per_atom": 80, "magnetic_order": "none"}, "notes_on_the_results": {"notes": ["Within 1.5 eV of the Fermi level the density of states, per eV and atom and averaged over about 0.1 eV, is highest (0.82) at the lower end of that range. Within 1.5 eV of the Fermi level it is lowest (0.19) at +0.35 eV.", "The remaining notes are on the crystal's structure and ground state.", "Another structure of this formula, one from Alexandria in space group P2/m, lies 42 meV per atom below the crystal."]}, "run_times": {"this_property": ["Our DFT code, r²SCAN+rVV10 single point with density of states (6 atoms, 486 k-points, 3,179-point k-mesh for the density of states): 28 s on 16 vCPUs (AMD EPYC)."]}}